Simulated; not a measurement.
{"formula": "CsAgCo2Br6", "space_group": "C2/c", "property": "relaxed structure and formation energy", "method": {"name": "r²SCAN+U+rVV10 (U = 2.3 eV on Co)", "program": "dft", "known_error": "On oxides and halides with a U in our tests, it missed measured formation enthalpies by 0.03 eV per atom and volumes by 2% on average. Its competing phases and elements may have used any of our builds. Put on one zero, their energies agreed within 0.13 meV per atom in nine of ten, but about one magnetic run in fifty ended in another state."}, "notes": ["The hull is built from a list of measured and predicted phases of these elements, in the same method. Most of those were relaxed by a learned potential and then loosely by DFT, which in a few left the potential's cell as it was.", "The energies of the metals with a U, and of O₂, F₂ and Cl₂, each have a shift that is fitted to measured formation enthalpies.", "A label such as Br1 counts that element's sites, in the structure's order.", "The formation energy is relative to bcc Cs, fcc Ag, Co's fitted energy and solid Br₂.", "Our list of phases has no other structure of this formula, so none was compared.", "In our tests on five chlorides and bromides, the gap in r²SCAN with a U was up to 1.5 eV too narrow.", "r²SCAN+U+rVV10 can choose the wrong magnetic order, or give one to a crystal that really has none."], "caution": "Some of these results are doubtful; see the notes after them.", "structure": {"cell": {"a": 13.909, "b": 12.692, "c": 7.428, "beta": 107.18}, "sites": [["Cs", "4e", 0, 0.199, 0.25], ["Ag", "4e", 0, 0.6106, 0.25], ["Co", "8f", 0.2141, 0.0901, 0.7741], ["Br", "8f", 0.1084, 0.4309, 0.1315], ["Br", "8f", 0.1336, 0.0287, 0.008], ["Br", "8f", 0.1636, 0.2691, 0.7019]], "relaxed_in": "r²SCAN+U+rVV10 (U = 2.3 eV on Co)", "before_relaxation": {"source": "a calculated one from the Alexandria database", "space_group": "C2/c", "cell": {"a": 14.174, "b": 13.132, "c": 7.571, "beta": 107.99}, "sites": [["Cs", "4e", 0, 0.1981, 0.25], ["Ag", "4e", 0, 0.6071, 0.25], ["Co", "8f", 0.2139, 0.0851, 0.7871], ["Br", "8f", 0.1103, 0.4295, 0.1177], ["Br", "8f", 0.142, 0.0282, 0.0253], ["Br", "8f", 0.1574, 0.2541, 0.711]]}}, "values": {"formation_energy_eV_per_atom": -0.874, "energy_above_hull_meV_per_atom": 55, "band_gap_eV": 2.18, "gap_is_direct": false, "least_direct_gap_eV": 2.23, "density_g_per_cm3": 4.44, "volume_Å3_per_atom": 31.32, "magnetic_order": "antiferromagnetic", "kind_of_order_is_decided_in_this_method": true, "net_moment_μB_per_formula_unit": 0.0, "dimensions_of_bonding": 3, "is_polar": false, "nearest_neighbours_Å": {"Co–Br": 2.37, "Ag–Br": 2.84, "Cs–Br": 3.53}, "neighbours": {"Cs": "8 Br at 3.53 to 3.66 Å", "Ag": "6 Br (2 at 2.84, 2 at 2.85 and 2 at 3.01 Å) [AgBr₆ octahedron, angles 74 to 115°]", "Co": "4 Br at 2.37 to 2.48 Å [CoBr₄ tetrahedron, angles 100 to 114°]", "Br1": "1 Co at 2.37 Å, 2 Ag at 2.84 and 3.01 Å and 1 Cs at 3.53 Å", "Br2": "2 Co at 2.46 and 2.48 Å (124° apart) and 2 Cs at 3.65 and 3.66 Å", "Br3": "1 Co at 2.39 Å, 1 Ag at 2.85 Å (Co–Br–Ag 132°) and 1 Cs at 3.57 Å"}, "lowest_mixture_of_other_formulas": [{"formula": "CsCoBr3", "space_group": "P6_3/mmc", "share_of_atoms": 0.5, "formation_energy_eV_per_atom": -1.277, "structure_is_by_analogy": true}, {"formula": "CoBr2", "space_group": "P-3m1", "share_of_atoms": 0.3, "formation_energy_eV_per_atom": -0.679, "structure_is_from": "the Materials Project"}, {"formula": "AgBr", "space_group": "Fm-3m", "share_of_atoms": 0.2, "formation_energy_eV_per_atom": -0.436, "structure_is_from": "the Materials Project"}], "energy_above_that_mixture_meV_per_atom": 55}, "notes_on_the_results": {"notes": ["DFT reaches this structure both by itself and after a learned potential has taken the relaxation's first steps. No distortion of lower symmetry was looked for, except any that an order of spins or orbitals brings, so the crystal may be unstable against one.", "Through its 6 Br, Ag shares edges with 2 Ag, and corners with 6 Co. Through its 4 Br, Co shares corners with 3 Ag and 2 Co (Co–Br–Co 124°). That count leaves out Cs.", "Occupations of the d shells' natural orbitals, out of 1 for each spin, with U = 2.3 eV on Co: Co, majority 1.00 × 5 and minority 0.99 × 2, 0.14, 0.11, 0.10.", "The electrons with a U may settle in several states, and this is the lowest that a search found in this cell.", "The band gap is indirect, from a point near k = (0.33, 0, −0.17) to the zone-boundary point k = (1, 0, 0). The least direct gap lies at a point near k = (0, 0.53, 0). Here k is in the reciprocal axes of the conventional cell."]}, "run_times": {"relaxation_and_ground_state": ["The learned potential PET-OMat, first guess at the structure, which DFT may not use (20 atoms): 12 s on 4 vCPUs (AMD EPYC).", "r²SCAN+U+rVV10 single point, 19 runs (spin-polarised): from 11 s (20 atoms, 18 k-points, light settings) to 51 s (20 atoms, 60 k-points) on 16 vCPUs (Intel Xeon), summing to 8.2 min.", "r²SCAN+U+rVV10 single point, 3 runs (20 atoms, light settings): from 20 s (18 k-points) to 55 s (12 k-points, spin-polarised) on 4 vCPUs (Intel Xeon), summing to 1.7 min.", "r²SCAN+U+rVV10 search for the lowest filling of the orbitals, 3 runs (20 atoms, spin-polarised, light settings): from 1.7 min (9 k-points) to 3.8 min (6 k-points) on 4 vCPUs (Intel Xeon), summing to 9.2 min.", "r²SCAN+U+rVV10 relaxation, 2 runs (20 atoms, spin-polarised): 32 s (12 k-points, 6 steps) and 42 s (18 k-points, 7 steps) on 16 vCPUs (Intel Xeon).", "r²SCAN+U+rVV10 single point with band energies, 2 runs (20 atoms, 60 k-points, spin-polarised): 1.8 min (bands at 33 k-points) and 2.3 min (bands at 60 k-points) on 16 vCPUs (Intel Xeon).", "Together these used 4.3 vCPU-hours."]}}